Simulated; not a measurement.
{"formula": "Ca6SeS5", "space_group": "C2/m", "property": "relaxed structure and formation energy", "method": {"name": "r²SCAN", "program": "dft", "known_error": "On compounds other than oxides and halides in our tests, it missed measured formation enthalpies by 0.06 eV per atom and volumes by 1.6% on average. Its competing phases and elements may have used any of our builds. Put on one zero, their energies agreed within 0.13 meV per atom in nine of ten, but about one magnetic run in fifty ended in another state."}, "notes": ["A learned potential took the relaxation's first steps, and DFT finished it. No distortion of lower symmetry was looked for, except any that an order of spins or orbitals brings, so the crystal may be unstable against one.", "The hull is built from a list of measured and predicted phases of these elements, in the same method. Most of those were relaxed by a learned potential and then loosely by DFT, which in a few left the potential's cell as it was.", "A label such as Ca1 counts that element's sites, in the structure's order.", "The formation energy is relative to fcc Ca, trigonal Se and orthorhombic S₈.", "Our list of phases has no other structure of this formula, so none was compared.", "The gap in r²SCAN is typically 20 to 30% too narrow, by our tests."], "structure": {"cell": {"a": 7.027, "b": 12.169, "c": 7.025, "beta": 109.48}, "sites": [["Ca", "4i", 0.2548, 0, 0.7464], ["Ca", "8j", 0.2461, 0.3303, 0.7476], ["Se", "2a", 0, 0, 0], ["S", "2d", 0, 0.5, 0.5], ["S", "4g", 0, 0.3334, 0], ["S", "4h", 0, 0.166, 0.5]], "relaxed_in": "r²SCAN", "before_relaxation": {"source": "a calculated one from the Alexandria database", "space_group": "C2/m", "cell": {"a": 7.052, "b": 12.214, "c": 7.05, "beta": 109.48}, "sites": [["Ca", "4i", 0.2551, 0, 0.7464], ["Ca", "8j", 0.2459, 0.3301, 0.7474], ["Se", "2a", 0, 0, 0], ["S", "2d", 0, 0.5, 0.5], ["S", "4g", 0, 0.3334, 0], ["S", "4h", 0, 0.1661, 0.5]]}}, "values": {"formation_energy_eV_per_atom": -2.433, "energy_above_hull_meV_per_atom": 5, "cohesive_energy_eV_per_atom": 4.92, "band_gap_eV": 2.73, "gap_is_direct": false, "least_direct_gap_eV": 3.34, "density_g_per_cm3": 2.81, "volume_Å3_per_atom": 23.6, "magnetic_order": "none", "dimensions_of_bonding": 3, "is_polar": false, "nearest_neighbours_Å": {"Ca–S": 2.82, "Ca–Se": 2.91}, "neighbours": {"Ca1": "5 S (1 at 2.82, 2 at 2.86 and 2 at 2.87 Å) and 1 Se at 2.92 Å [CaS₅Se octahedron]", "Ca2": "5 S (1 at 2.83, 2 at 2.86 and 2 at 2.88 Å) and 1 Se at 2.91 Å [CaS₅Se octahedron]", "Se": "6 Ca (4 at 2.91 and 2 at 2.92 Å)", "S1": "6 Ca (2 at 2.82 and 4 at 2.88 Å)", "S2": "6 Ca at 2.86 Å", "S3": "6 Ca (2 at 2.83, 2 at 2.87 and 2 at 2.88 Å)"}, "lowest_mixture_of_other_formulas": [{"formula": "CaS", "space_group": "Fm-3m", "share_of_atoms": 0.833, "formation_energy_eV_per_atom": -2.461, "structure_is_from": "the Materials Project"}, {"formula": "CaSe", "space_group": "Fm-3m", "share_of_atoms": 0.167, "formation_energy_eV_per_atom": -2.324, "structure_is_from": "the Materials Project"}], "energy_above_that_mixture_meV_per_atom": 5}, "notes_on_the_results": {"notes": ["Through its 1 Se and 5 S, each Ca shares edges with 12 Ca, and corners with 6 Ca (Ca–S/Se–Ca 178 to 180°).", "The relaxed crystal is itself among the listed phases, one from Alexandria.", "No moments survive from a start with parallel spins.", "The band gap is indirect, from Γ to the zone-boundary point k = (0.5, 0.5, −0.5). The least direct gap lies at the zone-boundary point k = (0.5, 0.5, −0.5). Here k is in the reciprocal axes of the conventional cell."]}, "run_times": {"relaxation_and_ground_state": ["The learned potential PET-MAD, first guess at the structure, which DFT may not use (12 atoms): 15 s on 4 vCPUs (AMD EPYC).", "r²SCAN single point, 2 runs (12 atoms): 16 s (36 k-points, spin-polarised) and 30 s (135 k-points) on 4 vCPUs (AMD EPYC).", "r²SCAN relaxation (12 atoms, 36 k-points, 4 steps): 13 s on 4 vCPUs (AMD EPYC).", "r²SCAN single point with band energies (12 atoms, 36 k-points, bands at 65 k-points): 9 s on 16 vCPUs (AMD EPYC).", "r²SCAN single point with band energies (12 atoms, 36 k-points, bands at 17 k-points): 12 s on 4 vCPUs (AMD EPYC).", "Together these used 8.1 vCPU-minutes."]}}